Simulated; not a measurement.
{"material": "Co₂Zn₁₁ with Ni on 2 of 4 Co sites", "family": "alloyed compounds of solder joints and wire bonds", "design": {"compound": "Co2Zn11", "pad_additive": "Ni", "pad_percent": 50, "solder_additive": "none", "solder_percent": 30}, "formula": "CoNiZn11", "started_from": "a measured structure of the plain compound (Xie and Miller, Chemistry of Materials, 2014; Crystallography Open Database 4001928)", "space_group_of_that_start": "I-43m", "method": "r²SCAN, at 0 K, with the cell and atoms relaxed and without spin–orbit coupling", "check_against_measurements": {"summary": "For plain compounds the change of volume passed its check against diffraction, where differences between two missed by 1.6 percentage points (root mean square, 106 crystals), or 2.1 for those of Fe and Co (19). So did an additive's effect on it in alloys without Fe or Co, missing by 0.8 in 10 series. The heat was compared with calorimetry on 52 crystals, and on 11 additions, whose effects it missed by 3.7 kJ for each mole of atoms, against a bar of 2.5, and the energy above rivals is unchecked.", "properties": {"change of volume": {"bar": "missed, with an error in an additive's effect of 1.01 percentage points in alloys with Fe or Co, the only ones that missed, against a bar of 1 and 1.7 for predicting no change", "least_change_taken_as_resolved": "2.2 percentage points"}, "heat of reaction": {"bar": "missed, with an error in a change of 11 kJ for each mole of atoms, against a bar of 8 and 27 for predicting no change", "least_change_taken_as_resolved": "11.1 kJ/mol of atoms"}}}, "warnings": "The compound is in the lowest of the ordered structures that were tried, which isn't always the one that is known, and it may form only when hot or under pressure. Most measured compounds of Cu, Ni, Fe and Co give out more heat than is calculated, so a positive heat needn't mean that one doesn't form. The rivals are the elements and a list of binary compounds, calculated in the same way, with no solid solutions or ternary compounds. Phonons aren't tested.", "volume_change_on_forming_from_the_solid_elements_percent": -4.79, "heat_of_formation_kJ_per_mole_of_atoms": -11.86, "energy_above_its_rivals_kJ_per_mole_of_atoms": -0.43, "rivals_lowest_mixture_by_shares_of_the_atoms": {"Co2Zn11": 0.5, "Ni2Zn11": 0.5}, "largest_move_of_an_atom_on_relaxing_angstrom": 0.02, "largest_strain_of_the_cells_shape_percent": 0.1, "passes_the_test_of_stability": true, "test_of_stability": "On relaxing, no atom moves by over 0.6 Å and the cell's shape strains by at most 12%. The crystal also lies at most 5 kJ for each mole of atoms above its rivals, or, if the compound without additives already lies above its own rivals, at most 5 kJ more than that.", "volume_cubic_angstrom_per_atom": 13.174, "density_g_per_cm3": 8.114, "structure_before_relaxing": {"cell_angstrom": [[0.0, 6.2361, 4.4096], [6.2361, 0.0, 4.4096], [6.2361, 6.2361, 0.0]], "symbols": ["Co", "Co", "Ni", "Ni", "Zn", "Zn", "Zn", "Zn", "Zn", "Zn", "Zn", "Zn", "Zn", "Zn", "Zn", "Zn", "Zn", "Zn", "Zn", "Zn", "Zn", "Zn", "Zn", "Zn", "Zn", "Zn"], "fractional_positions": [[-0.0, 0.3438, 0.0], [0.3438, 0.0, 0.6562], [0.0, 0.6562, 0.3438], [0.6562, -0.0, -0.0], [0.0, 0.7918, -0.0], [0.7918, 0.0, 0.2082], [0.0, 0.2082, 0.7918], [0.2082, -0.0, -0.0], [0.3542, 0.3542, 0.6458], [0.3542, 0.6458, -0.0], [0.6458, 0.6458, 0.3542], [0.6458, 0.3542, 0.0], [0.0, -0.0, 0.6458], [-0.0, 0.0, 0.3542], [0.0, 0.3886, 0.2593], [0.3886, 0.0, 0.3521], [0.0, 0.6114, 0.6479], [0.6114, 0.0, 0.7407], [0.2593, 0.6479, 0.7407], [0.3521, 0.7407, 0.2593], [0.6479, 0.2593, 0.3521], [0.7407, 0.3521, 0.6479], [0.7407, 0.6479, -0.0], [0.2593, 0.3521, 0.3886], [0.3521, 0.2593, -0.0], [0.6479, 0.7407, 0.6114]]}, "structure_after_relaxing": {"cell_angstrom": [[-0.0, 6.2399, 4.4072], [6.2274, -0.0, 4.4072], [6.2274, 6.2399, -0.0]], "symbols": ["Co", "Co", "Ni", "Ni", "Zn", "Zn", "Zn", "Zn", "Zn", "Zn", "Zn", "Zn", "Zn", "Zn", "Zn", "Zn", "Zn", "Zn", "Zn", "Zn", "Zn", "Zn", "Zn", "Zn", "Zn", "Zn"], "fractional_positions": [[-0.00114, 0.34311, 0.00114], [0.34311, -0.00114, 0.65689], [-0.00091, 0.65606, 0.34394], [0.65606, -0.00091, 0.00091], [0.00191, 0.79159, -0.00191], [0.79159, 0.00191, 0.20841], [0.00217, 0.2076, 0.7924], [0.2076, 0.00217, -0.00217], [0.35543, 0.35543, 0.64457], [0.35585, 0.64682, 0.00016], [0.64622, 0.64622, 0.35378], [0.64682, 0.35585, -0.00282], [-0.00016, 0.00282, 0.64415], [0.00282, -0.00016, 0.35318], [-0.00094, 0.38784, 0.25937], [0.38784, -0.00094, 0.35373], [-0.00083, 0.61154, 0.64933], [0.61154, -0.00083, 0.73996], [0.25868, 0.64736, 0.74132], [0.35177, 0.73959, 0.26041], [0.64736, 0.25868, 0.35264], [0.73959, 0.35177, 0.64823], [0.74063, 0.64627, 0.00094], [0.26004, 0.35067, 0.38846], [0.35067, 0.26004, 0.00083], [0.64627, 0.74063, 0.61216]]}, "additives_sites": "One ordered arrangement, the lowest that the learned potential PET-MAD found on relaxing candidates. It also gave the starting volume.", "moments_from_a_parallel_start_bohr_magnetons": [0.29, 0.29, -0.01, -0.01, -0.0, -0.0, -0.01, -0.01, -0.01, -0.0, -0.0, -0.0, -0.0, -0.0, -0.0, -0.0, -0.0, -0.0, -0.01, -0.0, -0.01, -0.0, -0.0, -0.0, -0.0, -0.0], "unused_percentage": "Where the design's additive is \"none\", nothing is added, and the percentage beside it has no effect.", "run_times": ["search of arrangements with the learned potential PET-MAD (26 atoms): 28 s on 16 vCPUs (AMD EPYC).", "r²SCAN relaxation of the cell, 2 runs (26 atoms): 691 to 3,718 s each on 16 vCPUs (Intel Xeon)."]}